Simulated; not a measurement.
{"formula": "K2MgNp2Se6", "space_group": "C2/m", "property": "electric field gradients and quadrupole couplings", "method": {"name": "r²SCAN+rVV10", "program": "dft", "known_error": "In our tests on 74 crystals, none a known magnet or with a U, 83 quadrupole couplings lay typically 10% from the measured ones, but small ones can be far off, and in four salts with nearly degenerate d orbitals Fe's Mössbauer splittings were mostly 1.6 to 3 times too large."}, "notes": ["The gradients are for atoms at rest. Vzz is the tensor's principal value of largest size. A coupling is the size of eQVzz/h, for the isotope's tabulated quadrupole moment Q (Stone, IAEA, INDC(NDS)-0833, 2021). A site's number counts its element's sites in the structure's order.", "Spin–orbit coupling is left out, which can move the gradients at and beside Np. In our tests it moved some heavy elements' by next to nothing, and Bi's in Bi₂Se₃ by over half.", "The gradients are those of the magnetic state, whose order, uneven filling of the orbitals or slight distortion can give a site a gradient or an asymmetry that the structure's symmetry forbids. Where it makes a site's atoms differ, the largest is given. An NQR line leaves out the hyperfine field of that order, which would split it.", "The remaining notes are on the crystal's structure and ground state.", "A partly filled 5f shell has several states in r²SCAN, and a calculation can end in one that is up to 0.1 eV per atom above the lowest, with another gap and another ranking of the magnetic orders.", "The ground state's moments on neptunium are the spins alone, without the orbital moments that spin–orbit coupling brings. The real moments on neptunium, and their order, may be quite different, or they may vanish.", "r²SCAN puts the filled 5f levels of neptunium too high and the empty ones too low, so the real gap may be much wider than r²SCAN's.", "With spin–orbit coupling a gap in r²SCAN+rVV10 is usually too narrow, so it needn't be nearer the real one than the gap without.", "r²SCAN+rVV10 can choose the wrong magnetic order, or give one to a crystal that really has none."], "values": {"sites": {"K": {"Vzz_1e21_V_per_m2": -1.46, "asymmetry": 0.03, "isotope": "39K", "quadrupole_coupling_size_MHz": 2.13, "highest_NQR_line_MHz": 1.06}, "Mg": {"Vzz_1e21_V_per_m2": -0.3, "asymmetry": 0.19, "Vzz_axis": "towards a neighbouring Se", "isotope": "25Mg", "quadrupole_coupling_size_MHz": 1.43, "highest_NQR_line_MHz": 0.426}, "Np": {"Vzz_1e21_V_per_m2": null}, "Se1": {"Vzz_1e21_V_per_m2": 1.97, "asymmetry": 0.14}, "Se2": {"Vzz_1e21_V_per_m2": 2.18, "asymmetry": 0.1}}}, "structure": {"cell": {"a": 7.094, "b": 12.276, "c": 8.028, "beta": 106.93}, "sites": [["K", "4g", 0, 0.1655, 0], ["Mg", "2c", 0, 0, 0.5], ["Np", "4h", 0, 0.3337, 0.5], ["Se", "4i", 0.2622, 0, 0.3005], ["Se", "8j", 0.2324, 0.166, 0.7013]], "relaxed_in": "r²SCAN+rVV10", "starting_structure": "a calculated one from the Alexandria database"}, "ground_state": {"method": "r²SCAN+rVV10", "program": "dft", "energy_above_hull_meV_per_atom": 30, "magnetic_order": "antiferromagnetic"}, "notes_on_the_results": {"notes": ["In 10²¹ V/m², Vzz comes out as +11.0 (asymmetry 0.01) at Np. That isn't given as a value, since the f shell may be partly filled, and this calculation can't be relied on for which of its orbitals are filled."]}, "run_times": {"this_property": ["r²SCAN+rVV10 single point with electric field gradients (11 atoms, 108 k-points, spin-polarised): 3.4 min on 16 vCPUs (Intel Xeon)."]}}